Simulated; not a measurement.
{"formula": "CsRbCdSn", "space_group": "P2_1/m", "property": "electric field gradients and quadrupole couplings", "method": {"name": "r²SCAN", "program": "dft", "known_error": "In our tests on 74 crystals, 83 quadrupole couplings of various elements lay typically 10% from the measured ones, and within 25% four times in five, though small ones can be far off."}, "notes": ["The gradients are for atoms at rest. Vzz is the tensor's principal value of largest size. A coupling is the size of eQVzz/h, for the isotope's tabulated quadrupole moment Q (Stone, IAEA, INDC(NDS)-0833, 2021).", "Spin–orbit coupling is left out, which can move the gradients at and beside Sn. In our tests it moved some heavy elements' by next to nothing, and Bi's in Bi₂Se₃ by over half."], "caution": "Some of these results are doubtful; see the notes after them.", "structure": {"cell": {"a": 7.102, "b": 6.832, "c": 7.635, "beta": 106.88}, "sites": [["Cs", "2e", 0.4587, 0.25, 0.82], ["Rb", "2e", 0.8057, 0.25, 0.4934], ["Cd", "2a", 0, 0, 0], ["Sn", "2e", 0.2301, 0.25, 0.2619]], "relaxed_in": "r²SCAN", "starting_structure": "a calculated one from the Open Quantum Materials Database"}, "values": {"sites": {"Cs": {"Vzz_1e21_V_per_m2": -4.77, "asymmetry": 0.13, "isotope": "133Cs", "quadrupole_coupling_size_MHz": 0.396, "highest_NQR_line_MHz": 0.085}, "Rb": {"Vzz_1e21_V_per_m2": -1.68, "asymmetry": 0.96, "Vzz_axis": "towards a neighbouring Sn", "isotope": "87Rb", "quadrupole_coupling_size_MHz": 5.44, "highest_NQR_line_MHz": 3.11}, "Cd": {"Vzz_1e21_V_per_m2": -24.9, "asymmetry": 0.26}, "Sn": {"Vzz_1e21_V_per_m2": -4.92, "asymmetry": 0.74}}}, "ground_state": {"method": "r²SCAN", "program": "dft", "energy_above_hull_meV_per_atom": 0, "magnetic_order": "none"}, "notes_on_the_results": {"notes": ["Where the asymmetry is near 1, Vzz's sign and axis say little.", "The remaining notes are on the crystal's structure and ground state.", "In r²SCAN, a gap as narrow as this crystal's is often half the real one, or less."]}, "run_times": {"this_property": ["r²SCAN single point with electric field gradients (8 atoms, 120 k-points): 24 s on 4 vCPUs (Intel Xeon)."]}}